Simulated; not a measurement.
{"formula": "Si3N4", "space_group": "P6_3/m", "property": "point defect", "of": {"defect": "Sn on Si's site"}, "method": {"name": "HSE06 supercell at one k-point, with the atoms relaxed from where r²SCAN left them after a search in PBEsol, and corrected for its size, with r²SCAN's changes of energy in a larger supercell of 168 atoms", "program": "VASP 6.6.1, with our DFT code for the band gap and the permittivities, and pydefect 0.10.1 for the correction", "known_error": "This sort of defect wasn't checked systematically, but donors' levels deeper than 0.1 eV were 0.3 eV from measured ones on average, and anion vacancies' 0.5 eV; those tests had no larger supercell and no relaxation in the hybrid. This method failed a later check on impurities of many sorts, though it would have passed without the cases in Ge. It missed 11 of 52 measured levels, and we allowed at most a fifth. With each missed one put at a band edge, it was off by 17% of the gap on average, and a guess of mid-gap by 24%. That leaves out 54 more, which it hadn't settled or hadn't been run for. Of the 33 in hosts other than Ge it missed 2, and was off by 9%, against that guess's 24%."}, "notes": ["VASP then relaxed the perfect cell and eight of the defect's structures in HSE06, on the same lattice. The perfect cell's atoms hardly moved. The valence-band top is the perfect cell's highest level, moved by r²SCAN's step from its k-point to the true top, and the gap of 5.8 eV is HSE06's by our DFT code.", "An electron that might trap itself beside it wasn't sought. Only the nearest neighbours are listed, so longer bonds may be left out.", "The remaining notes are on the crystal's structure and ground state.", "The gap in r²SCAN is typically 20 to 30% too narrow, by our tests."], "caution": "Some of these results are doubtful; see the notes after them.", "structure": {"cell": {"a": 7.606, "c": 2.906}, "sites": [["Si", "6h", 0.1755, 0.4061, 0.25], ["N", "2c", "1/3", "2/3", 0.25], ["N", "6h", 0.3303, 0.2991, 0.25]], "relaxed_in": "r²SCAN", "starting_structure": "a measured one from the Crystallography Open Database"}, "values": {"host_band_gap_eV": 5.77, "stable_charges": [0, -2], "further_charges_may_be_stable": true, "transition_levels": [{"charges": "0/-2", "above_valence_band_eV": 4.33, "below_conduction_band_eV": 1.44}]}, "ground_state": {"method": "r²SCAN", "program": "our DFT code", "energy_above_hull_meV_per_atom": 0, "magnetic_order": "none"}, "notes_on_the_results": {"notes": ["Charges from +2 to −4 were calculated, in a supercell of 84 atoms whose images lie 9.6 Å apart. There, at one mean-value k-point, away from Γ, VASP relaxed 36 defect structures with PBEsol, and then, with r²SCAN, the best at each charge that the defect held. A relaxation stops, often at its first step in the second functional, once it is predicted to gain under 4 meV more in the first or 8 meV in the second, and that gain is counted. One that runs out of steps may have up to 50 meV left. The size correction (after Kumagai and Oba) uses a static permittivity of 7.7.", "The study in r²SCAN has these doubts. A hole traps itself beside it by 0.22 eV, and in the perfect crystal by 0.16 eV, so the defect hardly binds it, and the energy and levels at a charge of +1 aren't counted. The hybrid started only from its structures, so a level beside a charge of +1 isn't settled here either.", "With r²SCAN, VASP also relaxed the states that are stable or nearly so in a larger supercell, of 168 atoms whose images lie 13.2 Å apart, and corrected them likewise. That changed their energies by −0.02 eV at +1, −0.03 eV at 0, −0.02 eV at −1, +0.04 eV at −2 and +0.23 eV at −4. HSE06 wasn't run in that cell, and its energies at those charges are given the same changes.", "As the Fermi level rises through the gap, the defect's charge goes from 0 to −2. (0/−2) lies 4.33 eV above the valence-band top and 1.44 eV below the conduction-band bottom. It takes more than one electron at once (negative U), and there the charge −1 lies 0.92 eV higher. No positive state was found to be stable in the gap (though the crossing (+1/0) lies only 0.13 eV inside the valence band).", "Counting from the valence-band top, the study from r²SCAN's energies, in the same gap, has (+1/0) at 0.22 eV; (0/−2) at 4.25 eV. That study's energy at a charge of +1 isn't plain r²SCAN's, whose self-interaction tends to spread a carrier. The trapped hole's energy is taken from its orbital, as calculated in the same structure without that carrier. Not all of that study's levels are settled.", "At a charge of 0, it has 4 N at 1.96 Å, where Si had 4 N at 1.73 Å. At a charge of −2, it has 3 N at 2.11 to 2.16 Å, where Si had 4 N at 1.73 Å (of which 1 N is now 3.61 Å away), and lies 1.8 Å off the site.", "The defect's own relaxation in HSE06 gained 0.01 eV at +2, 0.01 eV at +1, 0.01 eV at 0, 0.01 eV at −1, 0.01 eV at −2, 0.01 eV at −3 and 0.01 eV at −4.", "HSE06 often makes so wide a gap too narrow, by a few tenths of an eV or, in the widest, by over 2 eV, so levels may lie further from one edge or both than is given, and one just inside the true gap may be missed.", "The functionals r²SCAN and HSE06 agree that this defect can turn negative (an acceptor level), and that it is stable at a charge of 0 and −2. A level counts here however deep it is, and needn't dope the crystal. Further charges may be stable in HSE06. The one level that can be compared is (0/−2): r²SCAN and HSE06 put it 74% and 75% of the way up their gaps, and differ by 1% of the gap. These results aren't independent: the hybrid starts from r²SCAN's structures and spins and tries no other charge, and r²SCAN takes HSE06's band edges. The defect wasn't calculated in DD-RSH-CAM.", "Across a series of dopants on Si's site in this crystal, r²SCAN, HSE06 and DD-RSH-CAM mostly agree on the trend of the levels that all three give as values. Among 17 dopants, 121 pairs of those levels have the same charges and lie at least 5% of the gap apart in some functional, and all three put 120 of these pairs in the same order. That leaves out any level that one of them doesn't settle, on which they may agree less. On whether a dopant can turn positive, negative, both or neither anywhere in the gap, they agree for 11 of the 12 whose stable charges all three give."]}, "run_times": {"this_property": ["Our DFT code, r²SCAN single point (14 atoms, 72 k-points): 5 s on 4 vCPUs (AMD EPYC).", "Our DFT code, HSE06 single point with band energies (14 atoms, 63 k-points, bands at 6 k-points): 34 s on 16 vCPUs (AMD EPYC).", "Our DFT code, r²SCAN single point with band energies (14 atoms, 160 k-points, bands at 4 k-points): 6 s on 4 vCPUs (AMD EPYC).", "Our DFT code, r²SCAN DFPT Γ-point phonons, permittivity and Born charges with their ground state (14 atoms, 72 k-points, further k-points of its own for the field's response): 18 s on 16 vCPUs (AMD EPYC).", "pydefect, finite-size charge corrections, 52 runs: 2 to 5 s each on 4 vCPUs (AMD EPYC), summing to 2.5 min.", "Its runs, timed or not, include those on the perfect crystal, and the semilocal search for the defect's structures."]}}